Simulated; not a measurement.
{"formula": "Co2Si", "space_group": "Pnma", "property": "dilute substitutional solute", "of": {"solute": "B", "on_the_site_of": "Si"}, "method": {"name": "r²SCAN supercell, relaxed in a fixed cell and corrected for its strain", "program": "dft", "known_error": "In pure non-magnetic metals, plain r²SCAN missed 22 measured heats of solution by 0.13 eV on average and up to 0.5, 32 changes of volume by 0.6 Å³ and up to 3.8, with transition metals' the worst, and 18 bindings with a vacancy by 0.07 eV and up to 0.2, and all three heats at saturation were 0.3 to 0.7 eV too high; no compound was checked; no magnet was checked in this functional."}, "notes": ["One atom of B took the place of one of Si in a ferromagnetic supercell of 72 atoms that repeats every 9.3 Å, and the atoms were relaxed in the fixed cell.", "No site between the atoms was calculated, and B usually prefers one in a metal. Each relaxation kept its starting symmetry, so a lower form with less would have been missed. Zero-point motion and the entropy of vibrations are left out.", "The remaining notes are on the crystal's structure and ground state.", "r²SCAN puts the magnetic metals Cr, Fe and Co too low in energy beside many of their compounds, so one that has been made can seem unstable, most of all where that element is among its competing phases.", "r²SCAN can give a metal moments that are too large, or that the real one lacks, and can choose the wrong order."], "caution": "The crystal's structure or ground state is in some doubt; see the notes after the results.", "values": {"replaces": "Si", "heat_of_solution_from_its_element_eV": 0.47, "chemical_potential_of_the_replaced_atom_for_that_heat_from_its_element_eV": -0.96, "heat_of_solution_at_saturation_eV": 1.1, "change_of_volume_Å3_per_solute_atom": -3.6}, "structure": {"cell": {"a": 4.853, "b": 3.705, "c": 6.966}, "sites": [["Co", "4c", 0.0353, 0.25, 0.2211], ["Co", "4c", 0.1726, 0.25, 0.5633], ["Si", "4c", 0.201, 0.25, 0.8961]], "relaxed_in": "r²SCAN", "starting_structure": "a measured one from the Crystallography Open Database"}, "ground_state": {"method": "r²SCAN", "program": "dft", "energy_above_hull_meV_per_atom": 4, "magnetic_order": "ferromagnetic"}, "notes_on_the_results": {"notes": ["Its heat of solution on Si is 0.47 eV, counted from α-rhombohedral B (space group R-3m). That is for the growth of the host that favours the solute most, with a chemical potential, counted from the element at 0 K, of −0.96 eV for Si, in equilibrium with solid Co₃Si (structure by analogy). At saturation the heat on Si is 1.10 eV, with chemical potentials, counted from the elements at 0 K, of −0.63 eV for B and −0.96 eV for Si, in equilibrium with solid Co₃Si (structure by analogy) and solid Co₁₉Si₈B₄ from the Materials Project. That heat depends on how stable solid Co₃Si really is, for which only a predicted structure was used. The higher that is, the less dissolves there. The other elements' sites weren't calculated, and may be cheaper.", "Relaxing moves the nearest atoms: 10 Co by between 0.17 Å inwards and 0.08 Å outwards. By the cell's stress and the host's bulk modulus, each atom of B would shrink the crystal by 3.6 Å³, or 34% of a mean atom's volume. The B has next to no moment. It changes the crystal's net moment by +1.72 μB.", "The remaining notes are on the crystal's structure and ground state.", "Learned potentials relaxed some other structures of this formula and put them higher, and DFT didn't calculate them, so one may still be lower."]}, "run_times": {"this_property": ["Choice of a supercell: 2 s on 16 vCPUs (AMD EPYC).", "r²SCAN single point, 3 runs (12 atoms, 1,152 k-points, spin-polarised): 69 s to 2.6 min each on 16 vCPUs (AMD EPYC), summing to 5.5 min.", "r²SCAN single point (72 atoms, 192 k-points, spin-polarised): 9.5 min on 32 vCPUs (AMD EPYC).", "r²SCAN relaxation in a fixed cell, 2 runs (72 atoms, 24 k-points, spin-polarised): 3.9 min (4 steps) and 7.2 min (9 steps) on 16 vCPUs (AMD EPYC).", "Together these used 9.5 vCPU-hours.", "Its runs, timed or not, include those on the perfect crystal, but not any shared ones behind its elements' energies and its competing phases."]}}